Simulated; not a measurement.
{"formula": "Sc3NiPd2", "space_group": "P4/mmm", "property": "electron–phonon coupling and superconductivity", "method": {"name": "Harmonic phonons and their coupling to the electrons by linear response in r²SCAN, without spin–orbit coupling, and then the isotropic Eliashberg equations, with an assumed μ* of 0.13, the conventional value (arXiv:cond-mat/9604124), which we take at the phonons' root mean square energy", "program": "dft", "known_error": "In our tests on 39 superconductors it gave 0.3 to 5.5 times the measured transition temperature, and typically 1.3 times, on 20 its λ was typically 1.5 times the value inferred from experiment, and a few metals that hardly superconduct, or don't, got transitions of up to 12 K."}, "notes": ["The mesh of phonons stands for a supercell 13 Å wide. The electrons' smearing of 0.4 eV, with which the phonons were calculated, can hide a weak charge-density wave. For the sums over the Fermi surface, the phonons and their coupling were interpolated onto a much denser mesh.", "The anisotropic transition temperature is from equations that let the gap vary over the Fermi surface, and follow the density of states away from the Fermi level.", "With an eighth of the points on the mesh for the Fermi surface, λ comes out within 1%. The full mesh's density of states is within 3% of the converged one. The phonons' own mesh wasn't refined. At q = (0, 0, 0.5), q = (0.5, 0, 0.5) and q = (0.5, 0.5, 0.5) in the reciprocal axes of the cell that is given, where a distortion would double the primitive cell, the phonons are merely interpolated, so an instability there could be missed.", "A transition temperature of zero means that none was found down to 0.1 K."], "values": {"electron_phonon_coupling_lambda": 0.35, "lambda_by_the_element_that_moves": {"Sc": 0.11, "Ni": 0.09, "Pd": 0.15}, "three_lowest_branches_share_of_lambda_percent": 38, "most_strongly_coupled_share_of_the_zone_that_gives_half_of_lambda_percent": 43, "superconducting_temperature_K": 0.0, "superconducting_temperature_at_other_mu_star_K": {"0.10": 0.21, "0.16": 0}, "superconducting_temperature_anisotropic_K": 0.21, "sommerfeld_coefficient_with_phonon_enhancement_mJ_per_K2_per_mol_of_formula_units": 12, "states_of_both_spins_at_fermi_level_per_eV_per_atom": 0.61, "plasma_energy_eV": 6.3, "root_mean_square_fermi_speed_1e6_m_per_s": 0.65, "coupling_weighted_logarithmic_mean_phonon_energy_meV": 12, "coupling_weighted_root_mean_square_phonon_energy_meV": 15, "lambda_times_mean_square_phonon_energy_meV2": 82, "phonon_energy_below_which_half_of_lambda_lies_meV": 10, "highest_phonon_energy_meV": 35}, "structure": {"cell": {"a": 3.235, "c": 9.816}, "sites": [["Sc", "1a", 0, 0, 0], ["Sc", "2g", 0, 0, 0.3438], ["Ni", "1d", 0.5, 0.5, 0.5], ["Pd", "2h", 0.5, 0.5, 0.1701]], "relaxed_in": "r²SCAN", "starting_structure": "a calculated one from the Alexandria database"}, "ground_state": {"method": "r²SCAN", "program": "dft", "energy_above_hull_meV_per_atom": 4, "magnetic_order": "none"}, "run_times": {"this_property": ["r²SCAN single point, 2 runs (6 atoms): 6 s (100 k-points) and 15 s (864 k-points) on 4 vCPUs (Intel Xeon).", "r²SCAN relaxation (6 atoms, 384 k-points, 5 steps): 16 s on 4 vCPUs (Intel Xeon).", "r²SCAN relaxation (6 atoms, 864 k-points, 5 steps): 15 s on 16 vCPUs (Intel Xeon).", "r²SCAN DFPT electron–phonon coupling with its ground state, Boltzmann resistivity and Eliashberg equations (6 atoms, 432 k-points, 16-point q-mesh, 8,192-point fine k- and q-mesh): 31 min on 60 vCPUs (Intel Xeon).", "Together these used 31 vCPU-hours."]}}